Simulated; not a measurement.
{"formula": "Ca5MgCu2", "space_group": "Immm", "property": "optical response and colour of a metal", "method": {"name": "r²SCAN", "program": "dft", "known_error": "In our tests on 21 metals, its reflectance near 633 nm missed the measured one by 4 percentage points in the median, but by 19 to 28 in copper, TiN and AuAl₂, and in an earlier test by 38 in VN."}, "notes": ["The spectrum is that of independent particles, without local fields or spin–orbit coupling. The free electrons' damping isn't calculated, but taken as 0.1 eV. The transitions between bands are smeared by 0.1 eV, and their lifetimes, which would smooth peaks and dips, are left out.", "A reflectance is a flat surface's at normal incidence, and the colour is that of its mirror reflection in daylight. They and ε are means over polarisations. The film is free-standing and has that mean ε, and the sunlight is AM1.5G. The sphere is far smaller than the wavelength, and a value for a range is a mean over photon energy.", "r²SCAN puts the filled d bands of Cu too high, so any transitions from them begin too low, in a true metal by some tenths of an eV.", "The lowest plasmon is taken as the first energy at which ε₁ rises through zero with an ε₂ under 2, or under 5 if that zero is sharp. The strongest peak of energy loss can lie far higher. Over 8 eV ε₁ often grazes zero, so the plasmon can be many eV wide, and another zero could have counted. Its energy hasn't been tested against measurement."], "structure": {"cell": {"a": 4.122, "b": 7.641, "c": 15.788}, "sites": [["Ca", "2a", 0, 0, 0], ["Ca", "8l", 0, 0.2374, 0.3484], ["Mg", "2d", 0.5, 0, 0.5], ["Cu", "4i", 0, 0, 0.192]], "relaxed_in": "r²SCAN", "starting_structure": "a calculated one from the Alexandria database"}, "values": {"unscreened_plasma_energy_of_free_electrons_eV": 3.21, "least_unscreened_plasma_energy_over_polarisations_eV": 2.93, "polarisation_of_plasmon_and_onset": "along a", "lowest_plasmon_eV": 9.57, "interband_onset_eV": null, "reflectance_percent": {"450 nm": 67, "550 nm": 73, "633 nm": 74, "650 nm": 75}, "permittivity_at_633_nm": {"ε1": -11, "ε2": 6.9}, "interband_ε2": {"0.5 eV": 110, "0.75 eV": 48, "1 eV": 29, "1.25 eV": 21, "1.5 eV": 12, "2 eV": 6.5, "3 eV": 2.6, "5 eV": 2.7}, "plasmonic_quality_−ε1/ε2_at_633_nm": 1.6, "colour_CIELAB": {"L*": 88, "a*": -1, "b*": 6, "C*": 6}, "sunlight_absorbed_by_an_opaque_piece_percent": 26, "daylight_through_a_10_nm_film_percent": 51, "width_of_hyperbolic_range_eV": 0.0, "absorption_of_a_small_sphere_in_water_um2_per_um3": {"400 to 700 nm": 55, "700 to 1350 nm": 4.6}, "mean_interband_ε2_from_800_to_2500_nm": 37}, "ground_state": {"method": "r²SCAN", "program": "dft", "energy_above_hull_meV_per_atom": 112, "magnetic_order": "none"}, "notes_on_the_results": {"notes": ["The free electrons' plasma energy is 3.21 eV (3.5 along a, 3.2 along b and 2.9 along c). The plasmon is given for light polarised along a, where the crystal conducts best. With the transitions between bands, the lowest plasmon lies at 9.57 eV, where that polarisation's ε₁ rises through zero and ε₂, with the free electrons' part, is 0.38.", "Up to 8 eV, the mean ε₂ of the transitions between bands has a local peak of 3.6 at 3.9 eV. For light polarised along a, the ε₂ of the transitions between bands is already over 1 at 0.3 eV, the lowest energy that is looked at, so no onset is given. A clear window, in which it stays under 1 just above the plasmon, is looked for only where the plasmon lies under 5 eV.", "At 633 nm, depending on the polarisation, it reflects 76% along a, 76% along b and 72% along c, a contrast of 3 points by the unrounded values.", "Between 0.5 and 5 eV, a small sphere of it in water absorbs with its most prominent peak at 2.90 eV, where its cross-section for each volume is 120 μm² per μm³ and ε is −3.8 + 2.5i for the polarisation that absorbs most. The sphere's plasmon needs ε₁ near −3.5 and a small ε₂."]}, "run_times": {"this_property": ["r²SCAN single point with independent-particle optics (8 atoms, 288 k-points, 144-point k-mesh for the optics, 143 bands, k·p interpolation between the k-points): 86 s on 4 vCPUs (AMD EPYC)."]}}